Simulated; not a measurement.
{"material": "amorphous SiO₂/largely crystalline HfO₂ with an oxide layer of Nb, at 10.9×10¹⁴ cations/cm²", "family": "thinner and thicker dipole layers between amorphous silica and largely crystalline hafnia", "design": {"dopant": "Nb", "codopant": null, "share": 50, "cations": 12}, "added_cations_1e14_per_cm2": {"Nb": 10.88}, "method": "Learned potentials made this structure. NEP89 quenched the two films, and PET-MAD relaxed them, and then, with every mass set to 25 u, melted the middle of the stack at 5000 K, held it at 3200 K for 4.5 ps, cooled it to 1400 K in 9 ps and then to 100 K, and relaxed it. r²SCAN at 500 eV (PAW, Γ point, dipole correction) then relaxed it for up to 12 steps, towards 0.12 eV/Å. Atoms tagged 0 stayed where the potentials put them, and those tagged 2 moved as one body. The undoped stacks' and crystalline oxides' values were calculated beforehand in the DFT code, with the same PAW files. A threshold shift is the vacuum step of a blank, which is the same stack with a layer of HfO₂, less this stack's. The blank's layer has as many cations as this one. What HSE06 adds to the blank is taken from a blank with eight. No cell was tested for whether bonds still join the silica to the hafnia.", "check_against_measurements": "At this dose the method failed its check. With La, Al and Y, mean shifts from the blank were 0.37 V off, where predicting no shift gives 0.29, though the three came out in the measured order. From the stack with no layer, which wasn't the check's zero, they were 0.20 V off. The measured values were interpolated or scaled from other doses, and the other elements and quantities are unchecked at this one. No measured shift was compared for Nb.", "limits": "There is no silicon channel, gate metal or fixed charge, and the layer was put at the interface by hand. The potentials have no explicit long-range electrostatics. PET-MAD's energies favour large dipoles more than r²SCAN's do, so it probably exaggerates differences between layers. The slab's free faces can set its gap. The melt's height is fixed by an assumed volume for each oxide, which the added thickness mostly repeats.", "note": "This is one small glass. Its step scatters from glass to glass by 0.6 to 1.2 V, depending on the layer, so only the mean of many is a prediction. A state's shares are as the DFT code divides it among the atoms, and another division would give other shares.", "zero_of_the_shifts": "The blank only adds HfO₂ to HfO₂, which should shift nothing, yet its vacuum step lies 0.41 ± 0.05 V from that of the stack with no layer, for an unknown cause. So the zero of these shifts is unsure by about that much, and those from the blank were mostly more negative than the measured ones.", "threshold_shift_of_all_cells_V": {"mean": -0.447, "standard_error": 0.063, "cells": 127, "mean_from_the_stack_with_no_layer": -0.03}, "r2SCAN": {"vacuum_step_hafnia_less_silica_eV": 0.168, "slab_gap_eV": 2.202, "highest_filled_state_shares": {"O": 0.95, "Si": 0.0, "Hf": 0.05, "Nb": 0.0}, "lowest_empty_state_shares": {"O": 0.3, "Si": 0.0, "Hf": 0.02, "Nb": 0.68}, "threshold_shift_V": -1.567, "largest_force_left_eV_per_angstrom": 0.102, "dopants": {"Nb": {"effective_coordination_number": 4.85, "oxygen_bond_angstrom": 1.928, "share_of_its_oxygens_on_Si": 0.02, "share_of_its_oxygens_on_Hf": 0.62}}, "Si_O_Si_bridges": 47, "oxygens_on_one_Si": 2, "O_O_bonds": 0}, "structure_from_the_learned_potentials": {"cell_angstrom": [10.5, 10.5, 32.0], "elements": "O Si O O O Si Si Si Si O O Si O O Si O O Si O O O Si O O O O O Si Si Si O O O O O Si O Si O Si O O O Si Si O O O Si Si O O Si O Si O O O O O O Si O O Si O O O O O O Si Hf O O Hf O Hf O Hf O O Hf O Hf O O O O O Hf Hf Hf O O Hf O O O Hf O Hf O Hf O O O O Hf Hf Hf Hf O Hf O O O Hf O O O O O Hf O Hf O O O O Hf O O O O Hf O O O O O Hf O O O O O O O O O O Nb O O O Nb O O Nb Nb O O Nb O O O Nb Nb O Nb O O O O O O O Nb O O O Nb Nb O Nb", "tags": "000101101000011110101101111000110100010111000001100111101000011001010111222211211122221111112221221122221111221112222112212122111112211121222211111111111111111111111111111111111111111111", "positions_angstrom": [[9.705, 2.914, 5.556], [5.353, 4.503, 6.967], [2.316, 9.972, 6.081], [6.15, 3.431, 10.79], [0.91, 6.389, 7.896], [9.107, 6.043, 12.043], [3.802, 0.087, 11.524], [0.956, 6.766, 6.297], [1.457, 6.998, 11.906], [6.154, 0.969, 8.162], [7.594, 1.298, 5.994], [10.492, 2.656, 8.706], [0.578, 3.699, 7.611], [7.48, 8.51, 10.607], [4.698, 2.696, 10.983], [1.568, 7.314, 10.31], [2.449, 10.43, 10.592], [9.18, 1.547, 6.332], [3.484, 9.903, 12.993], [6.654, 5.392, 6.587], [10.46, 3.692, 14.847], [1.932, 9.615, 13.573], [1.204, 1.643, 9.084], [0.775, 0.152, 13.095], [2.985, 3.537, 14.099], [1.041, 3.596, 11.943], [8.95, 4.43, 12.239], [7.882, 5.614, 7.593], [3.874, 9.891, 6.617], [2.011, 6.292, 9.082], [2.52, 5.832, 12.225], [6.384, 6.137, 10.289], [5.508, 2.968, 6.45], [7.808, 8.16, 17.794], [10.183, 0.298, 5.983], [0.75, 9.684, 6.546], [4.953, 0.424, 5.914], [7.661, 7.093, 9.858], [9.308, 1.839, 7.931], [2.28, 4.474, 11.372], [10.392, 10.353, 10.578], [3.727, 3.848, 11.426], [0.666, 5.363, 5.474], [6.073, 1.426, 6.596], [3.725, 6.947, 6.779], [9.153, 5.271, 6.748], [5.13, 4.514, 8.588], [2.022, 4.839, 9.795], [9.96, 3.284, 11.637], [10.303, 4.247, 6.289], [4.221, 5.457, 6.322], [9.851, 3.303, 10.026], [1.146, 0.082, 9.552], [8.75, 9.775, 12.547], [6.319, 4.619, 9.69], [3.804, 10.355, 8.181], [9.531, 1.822, 12.193], [2.442, 7.147, 5.844], [4.506, 8.368, 6.542], [0.769, 9.697, 8.179], [0.193, 8.203, 6.08], [7.643, 8.616, 12.233], [5.015, 10.14, 10.488], [7.91, 7.113, 8.243], [4.909, 0.551, 9.131], [0.095, 6.373, 12.47], [7.689, 4.542, 8.814], [4.311, 1.989, 9.589], [3.37, 6.848, 8.376], [2.565, 3.103, 18.914], [8.993, 6.398, 10.47], [9.981, 0.257, 12.099], [0.904, 6.609, 26.088], [0.896, 2.607, 24.519], [0.904, 5.132, 24.704], [4.402, 1.355, 26.1], [0.208, 1.098, 22.334], [4.399, 3.146, 22.222], [2.654, 5.458, 26.52], [0.776, 4.361, 19.037], [0.982, 4.807, 21.019], [3.786, 7.582, 14.956], [6.151, 4.018, 24.994], [6.154, 0.207, 26.526], [0.9, 1.352, 26.099], [7.9, 10.386, 24.705], [0.906, 7.774, 21.17], [2.59, 3.821, 22.922], [7.86, 2.275, 16.474], [1.165, 10.125, 20.2], [7.602, 2.969, 19.069], [4.227, 8.016, 22.399], [7.902, 6.608, 26.09], [4.398, 7.856, 24.512], [0.902, 10.387, 24.698], [2.944, 7.135, 16.982], [2.651, 2.649, 26.474], [7.897, 2.608, 24.514], [5.031, 1.186, 22.151], [0.871, 9.796, 22.202], [6.154, 7.898, 26.467], [7.901, 1.357, 26.098], [4.403, 10.383, 24.711], [2.652, 4.017, 24.998], [8.108, 5.862, 16.27], [1.028, 3.488, 17.044], [5.782, 4.295, 15.124], [6.096, 8.929, 22.92], [6.152, 9.27, 24.995], [9.651, 9.273, 24.984], [7.894, 8.191, 22.216], [4.06, 4.388, 18.629], [4.74, 6.165, 17.356], [4.402, 6.603, 26.095], [2.646, 7.901, 26.465], [9.644, 2.653, 26.476], [7.898, 7.858, 24.505], [0.902, 6.154, 22.488], [2.726, 9.313, 22.886], [9.653, 5.463, 26.518], [4.401, 5.132, 24.704], [7.491, 9.665, 15.369], [9.652, 7.904, 26.455], [0.567, 9.74, 16.622], [4.398, 2.604, 24.515], [2.65, 9.269, 24.99], [6.757, 6.586, 21.849], [7.066, 9.862, 20.678], [4.439, 9.078, 20.727], [6.132, 3.996, 22.866], [7.882, 4.99, 22.262], [9.653, 0.209, 26.515], [6.152, 5.457, 26.518], [9.607, 9.18, 22.884], [1.78, 6.017, 15.66], [0.837, 2.906, 22.236], [2.647, 0.206, 26.519], [3.906, 0.682, 19.166], [7.901, 5.136, 24.702], [0.904, 7.858, 24.501], [6.149, 2.649, 26.469], [9.65, 4.02, 24.999], [8.052, 4.096, 20.539], [9.303, 6.538, 22.42], [10.331, 6.255, 18.997], [5.923, 1.689, 14.531], [9.784, 4.04, 22.893], [3.138, 1.292, 15.562], [9.387, 3.682, 18.093], [4.488, 4.175, 20.523], [1.348, 8.154, 17.788], [4.394, 1.523, 12.072], [8.162, 7.841, 16.095], [6.708, 10.438, 17.838], [4.981, 10.041, 15.68], [9.884, 9.548, 18.283], [1.808, 4.23, 15.435], [8.128, 7.123, 12.813], [3.779, 8.921, 17.522], [1.931, 1.34, 19.706], [5.332, 0.286, 20.62], [8.956, 8.445, 20.263], [2.851, 6.581, 22.478], [8.114, 9.957, 19.038], [6.314, 7.257, 15.369], [2.47, 5.668, 18.456], [6.187, 8.852, 12.91], [6.274, 5.356, 16.464], [3.736, 0.245, 17.263], [5.133, 1.735, 16.942], [6.701, 0.786, 16.035], [3.536, 3.873, 16.51], [9.876, 8.356, 15.695], [6.219, 4.188, 18.006], [1.917, 9.473, 15.164], [1.882, 0.504, 17.721], [1.642, 8.268, 12.798], [6.145, 1.85, 19.82], [5.221, 8.581, 14.573], [8.653, 1.191, 19.188], [2.676, 1.822, 21.33], [10.231, 1.052, 16.16], [4.339, 2.628, 15.164], [9.766, 2.803, 16.37], [0.449, 2.503, 20.044], [0.154, 7.982, 19.438]]}, "structure_after_r2SCAN": {"cell_angstrom": [10.5, 10.5, 32.0], "elements": "O Si O O O Si Si Si Si O O Si O O Si O O Si O O O Si O O O O O Si Si Si O O O O O Si O Si O Si O O O Si Si O O O Si Si O O Si O Si O O O O O O Si O O Si O O O O O O Si Hf O O Hf O Hf O Hf O O Hf O Hf O O O O O Hf Hf Hf O O Hf O O O Hf O Hf O Hf O O O O Hf Hf Hf Hf O Hf O O O Hf O O O O O Hf O Hf O O O O Hf O O O O Hf O O O O O Hf O O O O O O O O O O Nb O O O Nb O O Nb Nb O O Nb O O O Nb Nb O Nb O O O O O O O Nb O O O Nb Nb O Nb", "tags": "000101101000011110101101111000110100010111000001100111101000011001010111222211211122221111112221221122221111221112222112212122111112211121222211111111111111111111111111111111111111111111", "positions_angstrom": [[9.705, 2.914, 5.556], [5.353, 4.503, 6.967], [2.316, 9.972, 6.081], [6.174, 3.437, 10.778], [0.91, 6.389, 7.896], [9.147, 6.045, 12.033], [3.842, 0.104, 11.5], [0.956, 6.766, 6.297], [1.511, 7.039, 11.92], [6.154, 0.969, 8.162], [7.594, 1.298, 5.994], [10.492, 2.656, 8.706], [0.578, 3.699, 7.611], [7.548, 8.52, 10.591], [4.722, 2.708, 10.962], [1.608, 7.334, 10.314], [2.49, 10.442, 10.567], [9.18, 1.547, 6.332], [3.575, 9.912, 12.95], [6.654, 5.392, 6.587], [10.749, 4.053, 14.869], [2.054, 9.645, 13.587], [1.204, 1.643, 9.084], [0.887, 0.156, 13.066], [3.246, 3.809, 14.126], [1.092, 3.584, 11.938], [9.022, 4.434, 12.26], [7.882, 5.614, 7.593], [3.874, 9.891, 6.617], [2.011, 6.292, 9.082], [2.544, 5.84, 12.22], [6.39, 6.152, 10.282], [5.508, 2.968, 6.45], [8.084, 8.524, 17.826], [10.183, 0.298, 5.983], [0.75, 9.684, 6.546], [4.953, 0.424, 5.914], [7.684, 7.091, 9.86], [9.308, 1.839, 7.931], [2.308, 4.485, 11.368], [10.439, 10.352, 10.577], [3.757, 3.872, 11.378], [0.666, 5.363, 5.474], [6.073, 1.426, 6.596], [3.725, 6.947, 6.779], [9.153, 5.271, 6.748], [5.13, 4.514, 8.588], [2.015, 4.848, 9.795], [10.011, 3.278, 11.648], [10.303, 4.247, 6.289], [4.221, 5.457, 6.322], [9.868, 3.299, 10.035], [1.175, 0.082, 9.545], [8.882, 9.739, 12.545], [6.322, 4.632, 9.689], [3.804, 10.355, 8.181], [9.603, 1.814, 12.209], [2.442, 7.147, 5.844], [4.506, 8.368, 6.542], [0.769, 9.697, 8.179], [0.193, 8.203, 6.08], [7.736, 8.635, 12.213], [5.051, 10.14, 10.471], [7.91, 7.113, 8.243], [4.909, 0.551, 9.131], [0.123, 6.439, 12.439], [7.689, 4.542, 8.814], [4.313, 1.992, 9.574], [3.37, 6.848, 8.376], [2.889, 3.466, 18.937], [9.003, 6.358, 10.453], [10.076, 0.255, 12.108], [1.191, 7.066, 26.106], [1.182, 3.064, 24.538], [1.19, 5.589, 24.723], [4.688, 1.812, 26.119], [0.535, 1.507, 22.299], [4.702, 3.568, 22.287], [2.94, 5.916, 26.539], [1.08, 4.736, 19.065], [1.277, 5.193, 21.029], [4.046, 7.86, 15.02], [6.438, 4.475, 25.012], [6.44, 0.664, 26.545], [1.187, 1.809, 26.118], [8.186, 10.843, 24.724], [1.177, 8.166, 21.203], [2.875, 4.26, 22.936], [8.159, 2.615, 16.416], [1.504, 10.494, 20.223], [7.92, 3.346, 19.11], [4.498, 8.459, 22.432], [8.189, 7.065, 26.109], [4.685, 8.313, 24.531], [1.188, 10.844, 24.717], [3.221, 7.474, 17.044], [2.937, 3.106, 26.493], [8.184, 3.066, 24.533], [5.374, 1.631, 22.202], [1.155, 10.193, 22.229], [6.441, 8.355, 26.486], [8.188, 1.814, 26.117], [4.69, 10.84, 24.73], [2.938, 4.474, 25.017], [8.403, 6.194, 16.284], [1.327, 3.797, 17.06], [6.052, 4.61, 15.159], [6.382, 9.354, 22.924], [6.438, 9.727, 25.014], [9.938, 9.73, 25.003], [8.19, 8.605, 22.246], [4.372, 4.744, 18.672], [5.034, 6.492, 17.362], [4.689, 7.06, 26.114], [2.932, 8.358, 26.484], [9.931, 3.11, 26.495], [8.184, 8.315, 24.524], [1.188, 6.542, 22.528], [3.02, 9.761, 22.901], [9.94, 5.92, 26.537], [4.688, 5.589, 24.724], [7.783, 9.982, 15.357], [9.939, 8.361, 26.474], [0.882, 10.121, 16.683], [4.685, 3.062, 24.534], [2.937, 9.726, 25.009], [7.112, 6.993, 21.796], [7.372, 10.27, 20.686], [4.729, 9.51, 20.742], [6.419, 4.456, 22.887], [8.187, 5.4, 22.298], [9.94, 0.666, 26.534], [6.439, 5.914, 26.537], [9.882, 9.631, 22.895], [2.057, 6.344, 15.729], [1.141, 3.325, 22.263], [2.934, 0.664, 26.538], [4.234, 1.079, 19.183], [8.188, 5.593, 24.721], [1.191, 8.315, 24.52], [6.436, 3.106, 26.488], [9.937, 4.477, 25.018], [8.368, 4.446, 20.594], [9.611, 6.963, 22.487], [10.636, 6.629, 19.003], [6.18, 2.009, 14.5], [10.1, 4.479, 22.906], [3.434, 1.579, 15.606], [9.674, 4.052, 18.091], [4.782, 4.564, 20.555], [1.659, 8.524, 17.84], [4.44, 1.538, 12.045], [8.466, 8.174, 16.137], [7.005, 10.803, 17.798], [5.286, 10.368, 15.682], [10.178, 9.906, 18.309], [2.1, 4.561, 15.467], [8.157, 7.126, 12.777], [4.096, 9.265, 17.539], [2.239, 1.715, 19.75], [5.633, 0.7, 20.682], [9.243, 8.837, 20.281], [3.128, 7.022, 22.514], [8.395, 10.324, 19.047], [6.593, 7.596, 15.445], [2.778, 6.028, 18.503], [6.324, 8.991, 12.9], [6.568, 5.682, 16.487], [4.075, 0.592, 17.308], [5.457, 2.098, 16.923], [7.008, 1.116, 15.998], [3.808, 4.203, 16.526], [10.159, 8.728, 15.756], [6.529, 4.527, 18.034], [2.14, 9.692, 15.172], [2.21, 0.853, 17.758], [1.744, 8.249, 12.893], [6.464, 2.208, 19.812], [5.463, 8.859, 14.628], [8.963, 1.554, 19.151], [3.01, 2.226, 21.351], [10.537, 1.406, 16.188], [4.622, 2.946, 15.199], [10.048, 3.163, 16.386], [0.756, 2.887, 20.042], [0.444, 8.355, 19.469]]}, "run_times": ["melt and quench of 2 cells with the learned potential PET-MAD, 64 runs (186 atoms): 3,165 to 6,610 s each on 4 vCPUs (AMD EPYC, Intel Xeon).", "r²SCAN relaxation, 128 runs (186 atoms): 113 to 1,153 s each on 16 vCPUs (AMD EPYC, Intel Xeon).", "HSE06 single point, 4 runs (186 atoms): 591 to 1,228 s each on 16 vCPUs (AMD EPYC, Intel Xeon)."]}